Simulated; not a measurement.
{"formula": "AgScTe2", "space_group": "P-3m1", "property": "quasiparticle band gap", "method": {"name": "G₀W₀ from r²SCAN, without phonons or spin–orbit coupling, but for the values that name the coupling", "program": "dft", "known_error": "In our tests on 16 compounds of silver, whose filled d levels lie near the valence top, G₀W₀ from r²SCAN was 0.2 eV narrower than the measured gap on average."}, "notes": ["For the gap with spin–orbit coupling, each band edge is moved as the coupling moves it in r²SCAN.", "The DFT code gives the quasiparticle levels, and our own scripts extrapolate them in plane waves and k-points and interpolate them onto a denser mesh of k-points.", "Coordinates of k are in the reciprocal axes of the conventional cell."], "values": {"band_gap_eV": 1.05, "gap_type": "indirect", "valence_top_at": "A", "conduction_bottom_at": "L", "least_direct_gap_eV": 1.73, "least_direct_gap_at": "near k = (0.33, 0, 0.25)", "numerical_error_eV": 0.06, "quasiparticle_weight_at_valence_top": 0.77, "quasiparticle_weight_at_conduction_bottom": 0.72, "gap_between_the_same_states_in_r²SCAN_eV": 0.41, "gap_between_the_same_states_with_bare_exchange_eV": 7.3, "band_gap_with_spin_orbit_eV": 0.78, "least_direct_gap_with_spin_orbit_eV": 1.47}, "structure": {"cell": {"a": 4.185, "c": 6.857}, "sites": [["Ag", "1a", 0, 0, 0], ["Sc", "1b", 0, 0, 0.5], ["Te", "2d", "1/3", "2/3", 0.2563]], "relaxed_in": "r²SCAN+rVV10", "starting_structure": "a calculated one from the Alexandria database"}, "ground_state": {"method": "r²SCAN+rVV10", "program": "dft", "energy_above_hull_meV_per_atom": 4, "band_gap_eV": 0.4, "band_gap_with_spin_orbit_eV": 0.13, "magnetic_order": "none"}, "notes_on_the_results": {"notes": ["G₀W₀ starts from r²SCAN without rVV10, whose gap on this structure is 0.41 eV.", "On 144 k-points, with the screening and the empty bands cut off at 100 eV, G₀W₀'s gap is an unconverged 0.95 eV. Extrapolating the mesh, from 72 and 144 points, changes that by +0.03 eV. Extrapolating the basis, by runs with harder PAW files and cutoffs of up to 400 eV on a coarser mesh, and by a remainder that is fitted to higher cutoffs in small cells, changes it by +0.06 eV. The numerical error is about ±0.06 eV, mostly from the basis."]}, "run_times": {"this_property": ["G₀W₀@r²SCAN quasiparticle energies with their ground state, 4 runs (4 atoms): from 13 s (2×2×2 k-mesh, 267 bands, 100 eV screening cutoff) to 74 s (2×2×2 k-mesh, 1,021 bands, 260 eV screening cutoff) on 4 vCPUs (Intel Xeon), summing to 2.5 min.", "G₀W₀@r²SCAN quasiparticle energies with their ground state, 2 runs (4 atoms): 18 s (144 k-points, 267 bands, 100 eV screening cutoff) and 47 s (2×2×2 k-mesh, 1,920 bands, 400 eV screening cutoff) on 16 vCPUs (Intel Xeon).", "r²SCAN+rVV10 single point with band energies (4 atoms, 288 k-points, bands at 25 k-points): 9 s on 4 vCPUs (Intel Xeon).", "r²SCAN single point, 2 runs (4 atoms): 6 s (144 k-points) and 7 s (450 k-points) on 4 vCPUs (AMD EPYC).", "r²SCAN single point with band energies, 3 runs (4 atoms, 288 k-points): from 6 s (bands at 15 k-points) to 11 s (bands at 174 k-points) on 4 vCPUs (AMD EPYC), summing to 24 s.", "r²SCAN+SOC single point with band energies (4 atoms, 196 k-points, with a search for the band edges over many further k-points): 11 s on 16 vCPUs (Intel Xeon).", "Together these used 34 vCPU-minutes."]}}